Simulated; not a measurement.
{"formula": "C8H3ClN3OS4", "space_group": "Pna2_1", "property": "Bader charges", "method": {"name": "r²SCAN+rVV10, with Bader's analysis of the density", "program": "our DFT code", "known_error": "In our tests on over 100 crystals, our DFT code's and VASP's mean charges of an element differed by 0.01 e in the median, and by about 0.3 e at most, in perchlorates, where our DFT code's match a calculation with all the electrons."}, "notes": ["Sites are numbered by element in the order of the structure's list, and are given only where an element's atoms differ by 0.05 e or more.", "A Bader charge is not an oxidation state: in a salt it's usually smaller, and in an alloy it also counts how the atoms share the space.", "Our own script averages the atoms' charges, and gives any maximum of the density on a bond between two like atoms of a non-metal or metalloid to those atoms.", "Electrons between the atoms, as in an electride, count as an atom's unless the density has a maximum there.", "The remaining notes are on the crystal's structure and ground state.", "Without a U, r²SCAN+rVV10 can turn an insulating salt or complex with moments into a metal."], "caution": "The crystal's structure or ground state is in some doubt; see the notes after the results.", "structure": {"cell": {"a": 9.129, "b": 23.271, "c": 5.256}, "sites": [["C", "4a", 0.1093, 0.1681, 0], ["C", "4a", 0.1337, 0.1102, 0.0455], ["C", "4a", 0.1809, 0.2118, 0.1482], ["C", "4a", 0.1767, 0.4005, 0.1964], ["C", "4a", 0.1969, 0.6356, 0.893], ["C", "4a", 0.2189, 0.6969, 0.854], ["C", "4a", 0.2309, 0.0941, 0.2361], ["C", "4a", 0.2346, 0.8802, 0.9042], ["H", "4a", 0.1264, 0.9002, 0.8954], ["H", "4a", 0.2238, 0.8335, 0.8894], ["H", "4a", 0.2135, 0.391, 0.5854], ["O", "4a", 0.1581, 0.7344, 0.9875], ["N", "4a", 0.106, 0.4163, 0.028], ["N", "4a", 0.1097, 0.6169, 0.0786], ["N", "4a", 0.1506, 0.2661, 0.094], ["S", "4a", 0.0075, 0.8068, 0.2719], ["S", "4a", 0.0378, 0.2783, 0.8664], ["S", "4a", 0.0924, 0.5482, 0.1053], ["S", "4a", 0.228, 0.5236, 0.8017], ["Cl", "4a", 0.0418, 0.0585, 0.8716]], "relaxed_in": "r²SCAN+rVV10", "starting_structure": "a measured one from the Crystallography Open Database"}, "values": {"mean_charges_e": {"C": 0.36, "H": 0.12, "O": -1.19, "N": -1.34, "S": 0.55, "Cl": -0.24}, "charges_of_unlike_sites_e": {"C1": -0.21, "C2": 0.14, "C3": 0.6, "C4": 0.96, "C5": 0.58, "C6": 0.97, "C7": -0.19, "C8": 0.04, "H1": 0.08, "H2": 0.16, "H3": 0.11, "S1": 0.27, "S2": 0.91, "S3": 0.8, "S4": 0.19}, "mean_basin_volumes_Å3": {"C": 9.2, "H": 6.1, "O": 16.6, "N": 17.0, "S": 22.4, "Cl": 29.8}}, "ground_state": {"method": "r²SCAN+rVV10", "program": "our DFT code", "energy_above_hull_meV_per_atom": 352, "magnetic_order": "ferromagnetic", "kind_of_order_is_decided_in_this_method": false}, "notes_on_the_results": {"notes": ["The remaining notes are on the crystal's structure and ground state.", "Its volume ends 6% smaller than in the measured structure from which it began. The calculation leaves out thermal and zero-point expansion.", "The magnetic order is undecided, since a rougher run with opposed spins, which are slight within the atomic spheres, ended near or below parallel spins and wasn't followed up. DFT often gives a metal weak moments that the real one lacks, so this one's may not be real."]}, "run_times": {"this_property": ["Our DFT code, r²SCAN+rVV10 single point with Bader charges (80 atoms, 100 k-points, spin-polarised): 28 min on 16 vCPUs (Intel Xeon)."]}}